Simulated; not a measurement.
{"formula": "Nd(SO4)(OH)", "space_group": "P2_1/c", "property": "point defect", "of": {"defect": "interstitial H"}, "method": {"name": "HSE06 supercell at one k-point, with the atoms held where r²SCAN left them after a search in PBEsol, and corrected for its size", "program": "VASP 6.6.1, with our DFT code for the band gap and the permittivities, and pydefect 0.10.1 for the correction", "known_error": "Hydrogen's levels were 0.09 eV from measured ones on average in eight semiconductors, though in wide gaps it came out deep where a shallow state is also seen."}, "notes": ["At a charge of −1 this H may instead take a proton from one of the host's O–H bonds and form H₂, as it did in several other hosts in our runs in r²SCAN. The search can miss that form, and it may well be the lower one here. The energy at −1 would then be too high, and so would the level at which that charge sets in, perhaps by about 5% of the band gap.", "Charges from +1 to −1 were calculated, in a supercell of 128 atoms whose images lie 9.6 Å apart. There, at one mean-value k-point, away from Γ, VASP relaxed eleven defect structures with PBEsol, and then, with r²SCAN, the best at each charge that the defect held. A relaxation stops, often at its first step in the second functional, once it is predicted to gain under 4 meV more in the first or 8 meV in the second, and that gain is counted. One that runs out of steps may have up to 50 meV left. The size correction (after Kumagai and Oba) uses a static permittivity of 7.7 to 10.5 by axis.", "Only its likeliest places were calculated, so a lower one may have been missed. Only the nearest neighbours are listed, so longer bonds may be left out.", "The remaining notes are on the crystal's structure and ground state.", "Nd is calculated as trivalent, with its 4f electrons held in the core, so their moment and levels are left out. Its PAW file is pslibrary's, regenerated with an added f projector that was set by agreement with VASP.", "The gap in r²SCAN is usually too narrow, but the 4f levels that are left out, above all Pr's and Tb's, can really lie inside a wide gap, and make the real one narrower still."], "caution": "Some of these results are doubtful; see the notes after them.", "values": {"host_band_gap_eV": 7.38, "stable_charges": null, "transition_levels": [{"charges": "+1/-1", "above_valence_band_eV": null, "below_conduction_band_eV": null}]}, "structure": {"cell": {"a": 4.491, "b": 12.491, "c": 7.043, "beta": 111.34}, "sites": [["Nd", "4e", 0.1642, 0.0644, 0.3019], ["H", "4e", 0.2101, 0.6543, 0.9742], ["S", "4e", 0.4052, 0.1455, 0.8869], ["O", "4e", 0.198, 0.0687, 0.9488], ["O", "4e", 0.2278, 0.2455, 0.8185], ["O", "4e", 0.2363, 0.5852, 0.0413], ["O", "4e", 0.3014, 0.6654, 0.4386], ["O", "4e", 0.4717, 0.0963, 0.7157]], "relaxed_in": "r²SCAN", "starting_structure": "a measured one from the Crystallography Open Database"}, "ground_state": {"method": "r²SCAN", "program": "our DFT code", "energy_above_hull_meV_per_atom": 0, "magnetic_order_without_4f_moments": "none"}, "notes_on_the_results": {"notes": ["VASP then ran HSE06 on three of the defect's structures and on the perfect cell, with the atoms held. Those are the states that were stable in r²SCAN or might become so, and the hybrid hasn't tested any other charge. The valence-band top is the perfect cell's highest level, moved by r²SCAN's step from its k-point to the true top, and the gap of 7.4 eV is HSE06's by our DFT code. The 4f electrons of Nd are held in the core, so any band edge, level or trapping that they would bring is left out.", "The study in r²SCAN has these doubts. A separate search, for the crystal's doping limits, found this defect lower, with a formation energy at the valence-band top of −2.44 eV at a charge of +1. So which charges are stable isn't settled, nor is any level or energy that this undercuts. The hybrid ran only on its structures, so a level beside a charge of +1 and −1 isn't settled here either.", "As the Fermi level rises through the gap, the defect's charge seems to go from +1 to −1. (+1/−1) isn't settled, and came out 4.67 eV above the valence-band top and 2.72 eV below the conduction-band bottom. It takes more than one electron at once (negative U), and there the charge 0 lies 0.91 eV higher.", "Counting from the valence-band top, the study from r²SCAN's energies, in the same gap, has (+1/−1) at 4.54 eV. Not all of that study's levels are settled.", "At a charge of +1, it has 1 O at 1.00 Å. At a charge of −1, it has 1 S at 1.36 Å, and one O atom has moved 0.7 Å away from it.", "HSE06 often makes so wide a gap too narrow, by a few tenths of an eV or, in the widest, by over 2 eV, so levels may lie further from one edge or both than is given, and one just inside the true gap may be missed."]}, "run_times": {"this_property": ["Our DFT code, r²SCAN single point (32 atoms, 24 k-points): 28 s on 4 vCPUs (Intel Xeon).", "Our DFT code, HSE06 single point with band energies (32 atoms, 12 k-points, bands at 4 k-points): 2.2 min on 16 vCPUs (Intel Xeon).", "Our DFT code, r²SCAN single point with band energies (32 atoms, 56 k-points, bands at 4 k-points): 10 s on 16 vCPUs (Intel Xeon).", "Our DFT code, r²SCAN DFPT Γ-point phonons, permittivity and Born charges with their ground state (32 atoms, 24 k-points): 18 min on 16 vCPUs (Intel Xeon).", "pydefect, finite-size charge corrections, 13 runs: 2 to 4 s each on 4 vCPUs (AMD EPYC), summing to 34 s.", "Its runs, timed or not, include those on the perfect crystal, and the semilocal search for the defect's structures."]}}